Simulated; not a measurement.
{"formula": "AgAu4In", "space_group": "C2/m", "property": "electric field gradients and quadrupole couplings", "method": {"name": "r²SCAN", "program": "dft", "known_error": "These runs use's own PAW data, which differ from the ground state's."}, "notes": ["The gradients are for atoms at rest. Vzz is the tensor's principal value of largest size. A coupling is the size of eQVzz/h, for the isotope's tabulated quadrupole moment Q (Stone, IAEA, INDC(NDS)-0833, 2021). A site's number counts its element's sites in the structure's order.", "Spin–orbit coupling is left out, which can move the gradients at and beside Au and In. In our tests it moved some heavy elements' by next to nothing, and Bi's in Bi₂Se₃ by over half."], "caution": "Some of these results are doubtful; see the notes after them.", "structure": {"cell": {"a": 5.061, "b": 8.915, "c": 5.046, "beta": 107.85}, "sites": [["Ag", "2a", 0, 0, 0], ["Au", "4g", 0, 0.3341, 0], ["Au", "4h", 0, 0.1653, 0.5], ["In", "2d", 0, 0.5, 0.5]], "relaxed_in": "r²SCAN", "starting_structure": "a calculated one from the Alexandria database"}, "values": {"sites": {"Ag": {"Vzz_1e21_V_per_m2": 3.24, "asymmetry": 0.25}, "Au1": {"Vzz_1e21_V_per_m2": 3.83, "asymmetry": 0.4, "Vzz_axis": "at 34° to its shortest bond (to In)", "isotope": "197Au", "quadrupole_coupling_size_MHz": 50.6, "highest_NQR_line_MHz": 26.0}, "Au2": {"Vzz_1e21_V_per_m2": -3.63, "asymmetry": 0.39, "Vzz_axis": "at 41° to its shortest bond (to Ag)", "isotope": "197Au", "quadrupole_coupling_size_MHz": 48.1, "highest_NQR_line_MHz": 24.6}, "In": {"Vzz_1e21_V_per_m2": -0.86, "asymmetry": 0.12, "isotope": "115In", "quadrupole_coupling_size_MHz": 16.0, "highest_NQR_line_MHz": 2.67}}}, "ground_state": {"method": "r²SCAN", "program": "dft", "energy_above_hull_meV_per_atom": 16, "magnetic_order": "none"}, "notes_on_the_results": {"notes": ["At Au2, a coarser mesh of k-points changes the gradient by 5%.", "By Löwdin's projections in the DFT code, Au1's d orbitals hold 9.76 electrons, and dxy + dx²−y² − (dxz + dyz)/2 − dz² is +0.03, with z along the axis of Vzz; Au2's d orbitals hold 9.74 electrons, and dxy + dx²−y² − (dxz + dyz)/2 − dz² is −0.03, with z along the axis of Vzz. These counts move charge from anions to cations, so they compare only between sites with like neighbours, and to about 0.03 electron. A positive imbalance makes Vzz more positive, but uneven p orbitals, which aren't counted, often outweigh it.", "The gradient at Au1 and Au2 is less sure than the known error says. Those of linear gold(I) were 11 to 38% too small, and those of square-planar gold(III) up to 1.9 mm/s off, most of all where the measured one is near zero.", "At Ag and In, a coarser mesh of k-points may change the gradient by up to a quarter, or by 0.04 × 10²¹ V/m² where it is small."]}, "run_times": {"this_property": ["r²SCAN single point with electric field gradients (6 atoms, 16×16×16 k-mesh): 52 s on 16 vCPUs (Intel Xeon).", "r²SCAN single point with electric field gradients on a coarser k-mesh as a check (6 atoms, 2,028 k-points): 63 s on 4 vCPUs (Intel Xeon).", "r²SCAN single point (6 atoms, 864 k-points): 43 s on 4 vCPUs (AMD EPYC).", "Together these used 21 vCPU-minutes."]}}